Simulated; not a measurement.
{"fragment": "SiOCH(CH2N(CH3)2)(CH3)", "formula": "SiC5H12NO", "face": "δ-Ni₂Si(100)", "about": "Part of a network of reactions for the thermal atomic layer deposition of Ni2Si on itself. The slab was cut from the crystal at rev-vdW-DF2's lattice (a = 5.016, b = 3.715, c = 7.040 Å), and is 6.9 Å thick, with its lowest 44% of atoms held and Ni outermost. In rev-vdW-DF2 it had the lowest surface energy, by only 1 to 3%, of 57 endings of 9 low-index faces that aren't polar, each in its smallest cell, at chemical potentials midway between those of the film's equilibria with its two neighbouring solids. In rev-vdW-DF2's tests of this slab with Cl, CO and an adatom, a finer k-mesh than the energies' moved an energy of adsorption by up to 0.007 eV (0.5%), a wider cell (where the site was the same) by 0.009 eV (0.7%), and more held layers by 0.07 eV (5.0%), where the percentages are of those energies' mean size. The film is taken to be this form of the crystal, though it may grow in another, or be amorphous.", "method": "Plane-wave PAW DFT. rev-vdW-DF2 made the structures and vibrations, from starts that learned potentials proposed, and r²SCAN+rVV10, optB88-vdW and RPBE are single points on those structures. optB88-vdW is close kin to rev-vdW-DF2, so their agreement shows little, and RPBE has no dispersion, so it binds large fragments too weakly. A star marks what is adsorbed. Each fragment is alone in its cell on a clean face, where a film that grows is crowded and rough. Energies are electronic, with no zero-point energy unless they say so. The slab is Ni48Si24, with its lowest 32 atoms held, in a cell of 1.05 nm² by 25 Å, with a dipole correction. Its k-mesh is 2×2 shifted for structures and 3×3 for energies, which are extrapolated from a Gaussian smearing of 0.2 eV. Each energy had a search for lower electronic states. rev-vdW-DF2's also tested for a magnet, and the other methods have spin only where it found one. Free molecules and solids were relaxed in rev-vdW-DF2 too, in cells and meshes of their own, and each method has one cutoff for them and the slab. Atoms count as bonded within 1.22 times the sum of their covalent radii plus 0.1 Å, and hollows of different stacking aren't told apart. Wavenumbers are with the slab held still, so by the reduced mass the stretch of a bond to one of its atoms is too low, by up to about half where that atom is much the lighter.", "search": "The learned potential PET-MAD relaxed 112 starts, which were made by docking it at random sites. It then tried 96 changes to the lowest. Another learned potential relaxed 144 more starts. DFT relaxed 5 of the proposed structures.", "known_errors": ["Against 9 binding energies of H, O and small molecules on Ru, Rh and Ir, derived from measurements, the mean absolute error was 0.33 eV (29% of the mean size) in rev-vdW-DF2, 0.49 (43%) in r²SCAN+rVV10, 0.33 (29%) in optB88-vdW and 0.29 (25%) in RPBE. In rev-vdW-DF2, all of them were too strong. RPBE's error is mostly that of NH₃ and two alkanes, which it binds too weakly or not at all. In rev-vdW-DF2, 7 differences between them of over 0.2 eV (0.61 on average) were 25% off, and 100% had the right sign. So rev-vdW-DF2 missed our pass mark (0.2 eV and 25%, with differences under 50% off and 85% right in sign). Trends between faces are barely tested. No measured case had a halogen, a precursor or a large ligand, or was on Mo or a compound.", "A random 75 early fragments were searched again, about three times as hard and from another seed. In rev-vdW-DF2 that found a state over 0.1 eV lower (3% of a mean formation energy) in 6 of them, by at most 0.8 eV. The larger ones among them had had about 50 to 65 starts on PET-MAD, where later ones have 112."], "first_starts_that_became_something_else_on_PET-MAD": {"cyclo[CH(CH3)CH2N(CH3)2SiO]*": 10}, "formation_energy_eV": {"reaction": "5 CH4(g) + NH3(g) + H2O(g) + SiH4(g) → SiOCH(CH2N(CH3)2)(CH3)* + 8.5 H2(g)", "rev-vdW-DF2": 1.72, "r²SCAN+rVV10": 1.95, "optB88-vdW": 1.73, "RPBE": 4.37, "range": "2.65 eV, 108% of their mean size (0.23 eV without RPBE)", "signs": "agree"}, "in_rev-vdW-DF2": {"bonded": "N to 1 Ni; Si to 4 Ni and 3 Si", "bonds_to_the_slab_Å": {"N10–Ni(s)": [2.07], "Si20–Ni(s)": [2.27, 2.29, 2.38, 2.84], "Si20–Si(s)": [2.55, 2.58, 2.59]}, "own_bonds_Å": {"C1–C5": 1.52, "C5–C7": 1.54, "C7–N10": 1.5, "N10–C11": 1.49, "N10–C15": 1.48, "C5–O19": 1.44, "O19–Si20": 1.66}, "bader_charge_e": 0.41, "bader_charges_e": {"C1": 0.03, "C5": 0.49, "C7": 0.28, "N10": -0.92, "C11": 0.29, "C15": 0.29, "O19": -1.33, "Si20": 1.12}, "work_function_eV": {"clean": 4.95, "with_it": 3.85}, "d_band_centre_of_the_bonded_atoms_when_clean_eV": -1.64, "largest_move_of_a_slab_atom_Å": 0.2, "wavenumbers_cm-1": "48 59 90 123 135 158 180 207 221 246 276 296 322 329 332 370 440 449 480 518 740 829 885 903 960 977 996 1029 1083 1090 1111 1139 1165 1212 1261 1283 1329 1351 1362 1386 1409 1421 1426 1429 1432 1442 1445 1451 2862 2876 2884 2891 2946 2979 2987 2998 3013 3026 3037 3039", "poses_and_their_eV_above_it_on_the_structures_mesh": [["N to 1 Ni; Si to 4 Ni and 3 Si", 0.0], ["N to 1 Ni; Si to 4 Ni and 3 Si", 0.04], ["N to 1 Ni; Si to 4 Ni and 3 Si", 0.09], ["N to 1 Ni; Si to 3 Ni and 2 Si", 0.41]], "structure_Å": "C1 0.00 0.00 3.86; H2 -0.58 -0.91 3.63; H3 0.93 -0.29 4.37; H4 -0.59 0.63 4.55; C5 0.31 0.76 2.58; H6 0.86 0.09 1.89; C7 1.13 2.04 2.81; H8 1.25 2.22 3.90; H9 0.58 2.89 2.38; N10 2.50 2.05 2.21; C11 3.16 3.31 2.65; H12 3.23 3.33 3.75; H13 4.16 3.37 2.21; H14 2.57 4.17 2.31; C15 3.30 0.92 2.74; H16 4.33 1.00 2.36; H17 2.88 -0.04 2.40; H18 3.31 0.95 3.84; O19 -0.94 1.11 1.97; Si20 -1.30 0.82 0.37; Ni(s) 2.47 2.03 0.14; Ni(s) -1.29 0.83 -2.01; Ni(s) 0.32 2.53 -1.21; Si(s) -2.99 -0.97 -0.45; Si(s) 1.02 0.38 -0.66; Si(s) -1.88 3.11 -0.59; Ni(s) -0.72 -1.16 -0.61; Ni(s) -3.32 1.29 -0.57"}, "run_times": ["a search for a fragment's poses with the learned potential PET-MAD (92 atoms): 762 s on 16 vCPUs (AMD EPYC).", "relaxations with a learned potential, and not DFT (92 atoms): 33 s on one shared H100.", "rev-vdW-DF2 relaxation of a slab, 6 runs (72 to 92 atoms): 23 to 311 s each on 16 vCPUs (AMD EPYC, Intel Xeon).", "rev-vdW-DF2 single point on a slab, with a search for lower electronic states, 3 runs (72 to 92 atoms): 17 to 256 s each on 16 vCPUs (AMD EPYC).", "r²SCAN+rVV10 single point on a slab, with a search for lower electronic states, 2 runs (72 to 92 atoms): 100 to 446 s each on 16 vCPUs (AMD EPYC, Intel Xeon).", "optB88-vdW single point on a slab, with a search for lower electronic states, 2 runs (72 to 92 atoms): 37 to 64 s each on 16 vCPUs (AMD EPYC).", "RPBE single point on a slab, with a search for lower electronic states, 2 runs (72 to 92 atoms): 30 to 77 s each on 16 vCPUs (AMD EPYC).", "rev-vdW-DF2 force constants of an adsorbate by finite differences in the DFT code, 4 runs (92 atoms): 416 to 991 s each on 16 vCPUs (AMD EPYC, Intel Xeon)."]}